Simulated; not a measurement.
{"formula": "InAl4Sb5", "space_group": "Imm2", "property": "Pockels effect", "method": {"name": "r²SCAN perturbation theory for χ⁽²⁾, the Raman tensors and the Born charges, and r²SCAN+rVV10 finite displacements for the vibrations at Γ, in a clamped cell at 0 K and at low optical frequency", "program": "The DFT code, with our own scripts for combining those by Veithen, Gonze and Ghosez's formula", "known_error": "In our tests on three crystals whose gaps in r²SCAN are under 1.5 eV, CdSe's r was 0.9 times the measured one, GaAs's 1.4 times, and CuCl's had the wrong sign."}, "notes": ["r is in Voigt's notation, with x, y and z along a, b and c. Symmetry gives the entries that aren't listed, and all change sign in the inverted crystal.", "Each largest value is over all polarisations of the light and directions of the field. The field's sense, which isn't given, is the one that makes r positive, and its parts' signs follow that.", "A field E changes the refractive index n by −n³rE/2.", "The values leave out spin–orbit coupling.", "The remaining notes are on the crystal's structure and ground state.", "The gap in r²SCAN+rVV10 is typically 20 to 30% too narrow, by our tests.", "With spin–orbit coupling a gap in r²SCAN+rVV10 is usually too narrow, so it needn't be nearer the real one than the gap without."], "values": {"largest_r_pm_per_V": 2.85, "largest_n3r_pm_per_V": 102, "largest_n3r_over_the_permittivity_along_the_field_pm_per_V": 8.28, "of_the_largest_r": {"light_polarised": "at θ = 54° from z and φ = 90° from x", "field": "at θ = 55° from z and φ = 90° from x", "electrons_part_pm_per_V": 3.54, "ions_part_pm_per_V": -0.69, "clamped_permittivity_along_the_field": 12.3, "vibrations_that_give_most": [{"frequency_cm-1": 312, "part_pm_per_V": -0.37, "kinetic_energy": "85% on Al and 15% on Sb"}, {"frequency_cm-1": 176, "part_pm_per_V": -0.12, "kinetic_energy": "53% on Sb and 46% on In"}, {"frequency_cm-1": 315, "part_pm_per_V": -0.09, "kinetic_energy": "91% on Al"}]}, "r_pm_per_V": {"r42": -2.47, "r23": -2.43, "r51": 2.37, "r13": 2.23, "r33": -0.09}, "electrons_parts_pm_per_V": {"r42": -3.06, "r23": -3.05, "r51": 2.89, "r13": 2.9, "r33": -0.07}, "ions_parts_pm_per_V": {"r42": 0.59, "r23": 0.62, "r51": -0.52, "r13": -0.67, "r33": -0.02}, "refractive_indices_for_light_polarised": {"along a": 3.286, "along b": 3.296, "along c": 3.288}}, "structure": {"cell": {"a": 4.401, "b": 22.021, "c": 6.23}, "sites": [["In", "2a", 0, 0, 0], ["Al", "4d", 0, 0.2021, 0.0005], ["Al", "4d", 0, 0.3975, 0.9989], ["Sb", "2b", 0, 0.5, 0.2244], ["Sb", "4d", 0, 0.1053, 0.2564], ["Sb", "4d", 0, 0.3, 0.2548]], "relaxed_in": "r²SCAN+rVV10", "starting_structure": "a calculated one, made by putting other elements into a structure from the Materials Project or the Crystallography Open Database and relaxing it with the learned potential PET-OMat"}, "ground_state": {"method": "r²SCAN+rVV10", "program": "dft", "energy_above_hull_meV_per_atom": 3, "magnetic_order": "none"}, "notes_on_the_results": {"notes": ["The electrons' response keeps r²SCAN's own gap, which is about 1.3 eV on its k-mesh, though a mesh can miss the band edges. The cell is clamped, as above its acoustic resonances, so the part that a piezoelectric strain adds is left out.", "The product n³r is largest for about the same light and field as r.", "The ratio of n³r to the clamped permittivity along the field is largest for about the same light and field as r."]}, "run_times": {"this_property": ["r²SCAN DFPT Raman tensors and χ⁽²⁾ with their ground state (10 atoms, 25 k-points, 675-point k-mesh for the density and further k-points of its own for the field's response): 14 min on 16 vCPUs (AMD EPYC).", "r²SCAN+rVV10 finite-difference Γ-point phonons with their ground state (10 atoms, 80 k-points): 83 s on 16 vCPUs (AMD EPYC).", "r²SCAN DFPT permittivity and Born charges with their ground state (10 atoms, 80 k-points, 280-point k-mesh for the density and further k-points of its own for the field's response): 1.8 min on 16 vCPUs (AMD EPYC).", "Together these used 4.6 vCPU-hours."]}}